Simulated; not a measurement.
{"material": "amorphous SiO₂/largely crystalline HfO₂ with an oxide layer of 75% Al and 25% Hg", "family": "dipole layers between amorphous silica and largely crystalline hafnia", "design": {"dopant": "Al", "codopant": "Hg", "share": 25}, "added_cations_1e14_per_cm2": {"Al": 5.44, "Hg": 1.81}, "method": "Learned potentials made this structure. NEP89 quenched the two films, and PET-MAD relaxed them, and then, with every mass set to 25 u, melted the middle of the stack at 5000 K, held it at 3200 K for 4.5 ps, cooled it to 1400 K in 9 ps and then to 100 K, and relaxed it. r²SCAN at 500 eV (PAW, Γ point, dipole correction) then relaxed it for up to 12 steps, towards 0.12 eV/Å. Atoms tagged 0 stayed where the potentials put them, and those tagged 2 moved as one body. The undoped stacks' and crystalline oxides' values were calculated beforehand in the DFT code, with the same PAW files. A threshold shift is the vacuum step of a blank, which is the same stack with a layer of HfO₂, less this stack's.", "check_against_measurements": "This method missed its check: for six elements, differences between mean shifts were 0.32 V off, where 0.25 was allowed and predicting no change gives 0.44. That supports a large change's direction, and not its size. The other quantities are unchecked. Measured with Al alone, in other stacks: +40 mV for each 10¹⁴/cm² (Suarez-Segovia et al., IEEE Electron Device Letters), and +0.12 V for 0.56 nm of its oxide (Zheng et al., IEEE Transactions on Electron Devices, 2022). No measured shift was compared for Hg.", "limits": "There is no silicon channel, gate metal or fixed charge, and the layer was put at the interface by hand. The potentials have no explicit long-range electrostatics. PET-MAD's energies favour large dipoles more than r²SCAN's do, so it probably exaggerates differences between layers. The slab's free faces can set its gap. The melt's height is fixed by an assumed volume for each oxide, which the added thickness mostly repeats.", "note": "This is one small glass. Its step scatters from glass to glass by 0.6 to 1.2 V, depending on the layer, so only the mean of many is a prediction. A state's shares are as the DFT code divides it among the atoms, and another division would give other shares.", "zero_of_the_shifts": "The blank only adds HfO₂ to HfO₂, which should shift nothing, yet its vacuum step lies 0.26 ± 0.05 V from that of the stack with no layer, for an unknown cause. So the zero of these shifts is unsure by about that much, and those from the blank were mostly more negative than the measured ones.", "threshold_shift_of_all_cells_V": {"mean": -0.363, "standard_error": 0.088, "cells": 101, "mean_from_the_stack_with_no_layer": -0.082}, "r2SCAN": {"vacuum_step_hafnia_less_silica_eV": -1.168, "slab_gap_eV": 2.682, "highest_filled_state_shares": {"Si": 0.01, "O": 0.94, "Hf": 0.03, "Al": 0.01, "Hg": 0.01}, "lowest_empty_state_shares": {"Si": 0.02, "O": 0.48, "Hf": 0.04, "Al": 0.02, "Hg": 0.44}, "threshold_shift_V": -0.36, "largest_force_left_eV_per_angstrom": 0.099, "dopants": {"Al": {"effective_coordination_number": 3.97, "oxygen_bond_angstrom": 1.785, "share_of_its_oxygens_on_Si": 0.42, "share_of_its_oxygens_on_Hf": 0.53}, "Hg": {"effective_coordination_number": 3.03, "oxygen_bond_angstrom": 2.189, "share_of_its_oxygens_on_Si": 0.83, "share_of_its_oxygens_on_Hf": 0.5}}, "Si_O_Si_bridges": 40, "oxygens_on_one_Si": 16, "O_O_bonds": 0}, "structure_from_the_learned_potentials": {"cell_angstrom": [10.5, 10.5, 29.0], "elements": "Si O O O O O O O O O Si O Si O O Si Si Si O O O O Si O O O O O Si O O Si O O O Si Si O O O O O O O O Si O Si O O Si Si Si O Si Si Si Si O O Si O O Si O O O Si O O Si O O O Hf Hf Hf O O Hf Hf O O O O Hf O O O Hf O O Hf O O O Hf O O Hf Hf Hf O Hf O O O O Hf O Hf O O O Hf Hf O O O O Hf O Hf O Hf O O O O Hf O O O O O O O Hf O O O O Hf Hf O O O O O Al Al Al O O O O O Hg Al Al O Al Hg", "tags": "1011111110001011000010010010010011111100010010001011111110001100110001112112111111112222111212121212212112212222211121222121221212221121112112221111111111111111111", "positions_angstrom": [[5.112, 5.046, 12.677], [1.604, 3.578, 8.8], [8.974, 1.637, 9.855], [0.485, 2.844, 11.043], [8.317, 5.27, 11.908], [8.086, 9.709, 10.047], [7.286, 10.26, 12.514], [5.144, 3.401, 12.512], [5.489, 9.516, 10.691], [5.848, 6.997, 9.163], [1.526, 3.075, 7.267], [8.261, 9.441, 5.536], [10.238, 1.455, 10.832], [1.726, 1.472, 7.202], [9.763, 7.374, 12.186], [1.832, 6.827, 10.818], [8.939, 3.014, 6.182], [4.393, 4.19, 7.209], [9.164, 0.213, 7.659], [5.529, 4.785, 6.151], [4.426, 1.411, 10.701], [5.599, 0.946, 6.365], [9.341, 0.075, 6.042], [9.763, 9.426, 16.56], [7.541, 5.536, 7.72], [2.897, 3.779, 6.604], [5.095, 9.943, 14.354], [0.413, 10.182, 5.78], [8.28, 0.438, 8.98], [1.995, 6.897, 12.417], [4.138, 5.215, 8.442], [7.196, 8.347, 6.168], [1.129, 5.404, 10.513], [7.216, 7.805, 11.68], [0.544, 0.203, 10.194], [10.474, 9.43, 18.101], [1.504, 9.51, 9.639], [3.77, 5.418, 13.529], [1.435, 9.415, 8.02], [3.192, 10.084, 6.132], [8.231, 4.339, 5.479], [1.061, 4.088, 17.913], [5.116, 2.912, 7.905], [6.744, 0.899, 8.694], [8.531, 6.759, 9.775], [7.1, 5.345, 6.161], [7.702, 2.66, 7.206], [7.386, 6.855, 8.664], [2.917, 9.85, 10.307], [7.171, 6.848, 5.481], [1.562, 3.857, 10.37], [4.594, 6.134, 9.713], [3.917, 2.483, 11.872], [6.338, 5.772, 13.482], [4.385, 10.434, 9.98], [8.46, 6.762, 11.401], [6.982, 9.341, 11.236], [1.708, 10.411, 6.763], [7.702, 8.119, 7.698], [9.097, 1.572, 5.39], [4.115, 2.315, 17.197], [3.262, 6.981, 10.059], [4.488, 10.1, 8.36], [6.295, 1.896, 7.503], [0.991, 8.101, 10.242], [9.849, 0.915, 12.364], [5.653, 8.899, 6.186], [4.717, 10.113, 6.751], [10.487, 3.394, 6.693], [2.985, 3.575, 11.059], [2.311, 6.064, 13.788], [5.082, 5.521, 11.119], [4.771, 5.937, 23.609], [2.345, 7.291, 14.878], [5.085, 9.463, 18.324], [6.21, 9.44, 22.083], [7.468, 2.809, 16.311], [1.605, 2.39, 19.816], [0.975, 8.135, 17.896], [7.69, 0.762, 19.393], [2.208, 7.659, 19.455], [1.057, 9.429, 19.991], [3.923, 1.036, 18.284], [7.908, 7.418, 17.206], [2.33, 5.939, 23.558], [0.96, 2.439, 22.077], [10.022, 9.439, 23.609], [5.095, 0.69, 21.791], [8.88, 6.004, 19.47], [2.332, 0.496, 19.508], [9.063, 9.317, 19.005], [10.344, 7.689, 21.795], [3.498, 9.043, 15.033], [5.096, 7.688, 21.796], [6.386, 5.742, 19.955], [10.346, 4.19, 21.793], [7.06, 6.597, 15.435], [2.33, 2.439, 23.551], [5.368, 6.176, 16.319], [8.876, 4.187, 23.186], [6.213, 2.439, 22.088], [5.275, 5.553, 18.153], [10.022, 5.938, 23.609], [7.682, 7.55, 19.356], [3.453, 6.12, 18.895], [5.096, 4.188, 21.795], [2.371, 0.686, 21.596], [6.974, 4.253, 17.835], [0.961, 5.94, 22.083], [2.33, 9.442, 23.556], [3.624, 4.186, 23.183], [7.581, 2.441, 23.565], [7.624, 4.184, 21.602], [6.636, 2.349, 19.923], [2.297, 4.371, 19.334], [7.97, 4.253, 19.586], [7.623, 0.694, 21.602], [3.997, 3.713, 18.138], [7.622, 7.688, 21.601], [4.771, 9.438, 23.607], [3.624, 0.687, 23.181], [9.364, 2.769, 19.651], [6.21, 5.937, 22.085], [8.491, 1.583, 17.682], [3.625, 7.687, 23.184], [7.58, 9.442, 23.556], [6.518, 9.613, 19.98], [2.374, 4.19, 21.597], [3.553, 9.293, 19.652], [8.875, 7.688, 23.185], [10.024, 2.437, 23.606], [10.344, 0.688, 21.791], [5.747, 7.603, 18.551], [1.205, 5.976, 20.015], [4.771, 2.436, 23.61], [3.842, 8.961, 16.909], [3.075, 1.837, 13.06], [10.412, 2.455, 18.01], [7.581, 5.94, 23.558], [6.854, 10.172, 17.558], [9.624, 3.392, 16.343], [2.373, 7.688, 21.601], [0.96, 9.439, 22.081], [8.876, 0.688, 23.186], [7.395, 8.757, 15.062], [7.307, 4.415, 15.182], [9.252, 3.482, 13.662], [2.117, 10.304, 14.771], [0.708, 0.468, 18.105], [8.127, 4.854, 13.586], [8.017, 9.143, 16.684], [2.276, 1.533, 14.591], [7.923, 1.177, 14.749], [0.57, 2.09, 14.598], [1.231, 4.993, 14.328], [2.962, 2.222, 16.081], [8.964, 6.15, 14.711], [9.872, 9.326, 12.365], [6.808, 10.241, 14.194], [9.416, 1.748, 13.895], [5.589, 2.218, 16.56], [0.063, 3.821, 14.872], [0.026, 7.446, 15.497]]}, "structure_after_r2SCAN": {"cell_angstrom": [10.5, 10.5, 29.0], "elements": "Si O O O O O O O O O Si O Si O O Si Si Si O O O O Si O O O O O Si O O Si O O O Si Si O O O O O O O O Si O Si O O Si Si Si O Si Si Si Si O O Si O O Si O O O Si O O Si O O O Hf Hf Hf O O Hf Hf O O O O Hf O O O Hf O O Hf O O O Hf O O Hf Hf Hf O Hf O O O O Hf O Hf O O O Hf Hf O O O O Hf O Hf O Hf O O O O Hf O O O O O O O Hf O O O O Hf Hf O O O O O Al Al Al O O O O O Hg Al Al O Al Hg", "tags": "1011111110001011000010010010010011111100010010001011111110001100110001112112111111112222111212121212212112212222211121222121221212221121112112221111111111111111111", "positions_angstrom": [[5.123, 4.945, 12.602], [1.604, 3.578, 8.8], [8.973, 1.594, 9.903], [0.519, 2.765, 11.044], [8.287, 5.136, 11.805], [8.096, 9.646, 9.97], [7.35, 10.177, 12.421], [5.187, 3.308, 12.436], [5.498, 9.434, 10.668], [5.848, 6.997, 9.163], [1.526, 3.075, 7.267], [8.261, 9.441, 5.536], [10.269, 1.376, 10.832], [1.726, 1.472, 7.202], [9.75, 7.212, 12.201], [1.841, 6.784, 10.836], [8.939, 3.014, 6.182], [4.393, 4.19, 7.209], [9.164, 0.213, 7.659], [5.529, 4.785, 6.151], [4.442, 1.342, 10.678], [5.599, 0.946, 6.365], [9.341, 0.075, 6.042], [9.746, 9.218, 16.396], [7.541, 5.536, 7.72], [2.897, 3.779, 6.604], [5.093, 9.722, 14.122], [0.413, 10.182, 5.78], [8.28, 0.438, 8.98], [2.019, 6.879, 12.44], [4.138, 5.215, 8.442], [7.196, 8.347, 6.168], [1.148, 5.348, 10.569], [7.232, 7.724, 11.625], [0.572, 0.172, 10.13], [10.455, 9.188, 17.914], [1.518, 9.46, 9.634], [3.764, 5.272, 13.429], [1.435, 9.415, 8.02], [3.192, 10.084, 6.132], [8.231, 4.339, 5.479], [1.146, 3.797, 17.606], [5.116, 2.912, 7.905], [6.744, 0.899, 8.694], [8.558, 6.719, 9.746], [7.1, 5.345, 6.161], [7.702, 2.66, 7.206], [7.386, 6.855, 8.664], [2.931, 9.77, 10.315], [7.171, 6.848, 5.481], [1.573, 3.802, 10.378], [4.602, 6.12, 9.702], [3.934, 2.412, 11.832], [6.336, 5.718, 13.378], [4.394, 10.366, 9.98], [8.456, 6.652, 11.368], [7.011, 9.259, 11.157], [1.708, 10.411, 6.763], [7.702, 8.119, 7.698], [9.097, 1.572, 5.39], [4.152, 2.011, 17.078], [3.268, 6.948, 10.081], [4.488, 10.1, 8.36], [6.295, 1.896, 7.503], [0.994, 8.052, 10.248], [9.949, 0.744, 12.34], [5.653, 8.899, 6.186], [4.717, 10.113, 6.751], [10.487, 3.394, 6.693], [3.012, 3.508, 11.02], [2.319, 5.913, 13.741], [5.103, 5.445, 11.061], [4.803, 5.634, 23.382], [2.391, 7.046, 14.904], [5.075, 9.174, 18.106], [6.242, 9.137, 21.855], [7.447, 2.563, 16.137], [1.627, 2.104, 19.577], [0.905, 7.833, 17.675], [7.688, 0.449, 19.156], [2.19, 7.348, 19.237], [1.051, 9.123, 19.747], [3.99, 0.76, 18.186], [7.942, 7.201, 17.027], [2.361, 5.636, 23.33], [0.991, 2.136, 21.85], [10.054, 9.136, 23.381], [5.127, 0.387, 21.564], [8.885, 5.748, 19.237], [2.344, 0.207, 19.29], [9.067, 9.086, 18.852], [10.376, 7.386, 21.567], [3.475, 8.842, 14.774], [5.128, 7.385, 21.568], [6.394, 5.472, 19.734], [10.377, 3.887, 21.566], [7.081, 6.348, 15.255], [2.361, 2.136, 23.323], [5.405, 5.903, 16.128], [8.907, 3.884, 22.958], [6.244, 2.136, 21.86], [5.269, 5.277, 17.951], [10.054, 5.635, 23.381], [7.672, 7.283, 19.14], [3.43, 5.844, 18.635], [5.127, 3.884, 21.567], [2.403, 0.383, 21.368], [6.968, 3.999, 17.619], [0.992, 5.637, 21.855], [2.361, 9.139, 23.328], [3.655, 3.883, 22.956], [7.612, 2.138, 23.337], [7.655, 3.881, 21.374], [6.688, 2.063, 19.699], [2.303, 4.072, 19.09], [7.997, 3.992, 19.356], [7.655, 0.391, 21.374], [4.037, 3.422, 17.985], [7.654, 7.385, 21.374], [4.802, 9.135, 23.379], [3.655, 0.384, 22.953], [9.46, 2.615, 19.382], [6.241, 5.634, 21.857], [8.529, 1.304, 17.488], [3.656, 7.384, 22.957], [7.612, 9.139, 23.328], [6.512, 9.312, 19.762], [2.405, 3.887, 21.369], [3.531, 8.966, 19.405], [8.906, 7.385, 22.957], [10.055, 2.134, 23.378], [10.376, 0.385, 21.563], [5.741, 7.322, 18.318], [1.208, 5.665, 19.785], [4.802, 2.133, 23.382], [3.846, 8.832, 16.641], [3.08, 1.784, 13.02], [10.439, 2.193, 17.745], [7.612, 5.637, 23.33], [6.848, 9.911, 17.356], [9.538, 3.256, 16.212], [2.404, 7.385, 21.373], [0.992, 9.136, 21.854], [8.908, 0.385, 22.958], [7.382, 8.508, 14.872], [7.204, 4.071, 14.893], [9.292, 3.241, 13.496], [2.093, 10.103, 14.489], [0.736, 0.192, 17.898], [8.153, 4.585, 13.442], [8.024, 8.914, 16.477], [2.258, 1.342, 14.496], [7.954, 0.934, 14.66], [0.563, 1.925, 14.617], [1.23, 4.811, 14.201], [2.961, 1.897, 16.013], [9.012, 5.763, 14.679], [9.922, 9.166, 12.354], [6.804, 10.029, 14.063], [9.448, 1.531, 13.856], [5.599, 1.901, 16.404], [0.017, 3.688, 14.763], [0.061, 6.968, 15.661]]}, "run_times": ["melt and quench of 2 cells with the learned potential PET-MAD, 64 runs (163 atoms): 2,232 to 5,127 s each on 4 vCPUs (AMD EPYC, Intel Xeon).", "r²SCAN relaxation, 123 runs (163 atoms): 96 to 1,731 s each on 16 vCPUs (AMD EPYC, Intel Xeon).", "HSE06 single point, 3 runs (163 atoms): 412 to 767 s each on 16 vCPUs (AMD EPYC, Intel Xeon)."]}